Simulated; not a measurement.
{"formula": "KCrS2", "space_group": "R-3m", "property": "lattice thermal conductivity", "of": {"temperature_K": 300}, "method": {"name": "the phonons' Boltzmann equation with three-phonon, four-phonon and isotope scattering but none by spins, and wave-like tunnelling between branches, on forces from r²SCAN", "program": "The DFT code, phono3py 4.13 and FourPhonon 1.3, with our own scripts for the force constants", "known_error": "In our test of r²SCAN near 300 K on 44 crystals that are bonded in three dimensions, it lay typically 13% above single crystals' measured values and 50% above polycrystals', and one in ten was off by a factor of 2. None of those was a metal or a magnet, or held hydrogen."}, "notes": ["The conductivity is a mean over directions, for the perfect lattice as it is at 0 K, whether or not that survives to this temperature.", "The force constants were fitted to the forces in 108 randomly displaced supercells, with Born charges found by perturbation theory with PBEsol+U, on the crystal as relaxed in that, with a U of 2.8 eV on Cr.", "The forces are those of the ferromagnetic state that was calculated, at 0 K. Heat that the spins carry is left out, and so is their scattering of phonons. That scattering would lower the lattice's part, above all where the spins are disordered. In our test at 300 K, MnF₂, MnO and MnTe, and NiO and Fe₂O₃ with a U, came out at 0.7 to 1.4 times their measured conductivities, but Cr₂O₃ at 3.4 times.", "The strongest bonds set the cubic forces' share, which says little of a loosely held atom.", "The carriers' medians are weighted by the heat that each mode carries, and that of the free path needn't be the product of the other two. These medians follow whichever modes still carry the heat, so more scattering can raise them.", "The carriers' speed along a direction is only its part that way, and the figures that name no direction are of the mean.", "Branches are counted from the lowest at each wavevector.", "The phonons' mesh has 3,969 wavevectors, and a listed mode's share of the heat is that of all its equivalent wavevectors together. The modes nearest Γ also stand for the longer waves that the mesh misses, so their shares, and those of the lowest frequencies, depend on the mesh.", "Tunnelling between branches is in the conductivity, and is left out of the shares of the heat and of the medians.", "The grains' walls are taken to scatter every phonon. The values by axis within one grain include tunnelling.", "The heat capacity and the diffusivity too are the vibrations' alone.", "Wavevectors q are in the reciprocal axes of the conventional cell.", "The remaining notes are on the crystal's structure and ground state.", "r²SCAN can choose the wrong magnetic order, or give one to a crystal that really has none."], "caution": "The crystal's structure or ground state is in some doubt; see the notes after the results.", "structure": {"cell": {"a": 3.649, "c": 21.251}, "sites": [["K", "3a", 0, 0, 0], ["Cr", "3b", 0, 0, 0.5], ["S", "6c", 0, 0, 0.2261]], "relaxed_in": "r²SCAN", "starting_structure": "a measured one from the Crystallography Open Database"}, "values": {"conductivity_W_per_m_K": 9.6, "conductivity_by_axis_W_per_m_K": {"a": 12, "b": 12, "c": 5.4}, "isotopically_pure_conductivity_W_per_m_K": 9.8, "conductivity_in_100_nm_grains_W_per_m_K": 7.2, "conductivity_by_axis_within_one_100_nm_grain_W_per_m_K": {"a": 9.0, "b": 9.0, "c": 3.6}, "frequency_below_which_heat_is_carried_in_100_nm_grains_cm-1": {"50%": 107, "90%": 224}, "percent_of_heat_by_the_lowest_three_branches_in_100_nm_grains": 62, "lattice_thermal_diffusivity_mm2_per_s": 5.2, "isochoric_heat_capacity_MJ_per_m3_K": 1.84, "heat_carriers": {"median_free_path_nm": 24, "median_speed_km_per_s": 3.0, "median_lifetime_ps": 7.3, "percent_of_heat_capacity_that_carries_half_the_heat": 4.3}, "heat_carriers_along_the_best_direction": {"median_speed_km_per_s": 2.3, "median_lifetime_ps": 6.8, "percent_of_heat_capacity_that_carries_half_the_heat": 3.2}, "heat_carriers_along_the_worst_direction": {"median_speed_km_per_s": 1.9, "median_lifetime_ps": 9.5, "percent_of_heat_capacity_that_carries_half_the_heat": 1.1}, "frequency_below_which_heat_is_carried_cm-1": {"50%": 95, "90%": 212}, "percent_of_heat_by_frequency_cm-1": {"0 to 50": 17, "50 to 100": 37, "100 to 150": 20, "150 to 200": 13, "200 to 250": 7, "250 to 300": 3, "over 300": 3}, "percent_of_heat_by_branch": {"1": 24, "2": 24, "3": 20, "4": 6, "5": 10, "6": 8, "7 to 12": 7}, "modes_that_carry_the_most_heat": [{"branch": 3, "at": "q = (1/21, 0, 0)", "equivalent_wavevectors": 6, "frequency_cm-1": 32, "speed_km_per_s": 6.4, "lifetime_ps": 40, "percent_of_heat": 2.4}, {"branch": 1, "at": "q = (0, 1/21, 1/3)", "equivalent_wavevectors": 6, "frequency_cm-1": 26, "speed_km_per_s": 3.8, "lifetime_ps": 97, "percent_of_heat": 1.9}, {"branch": 2, "at": "q = (1/21, 0, 1/3)", "equivalent_wavevectors": 6, "frequency_cm-1": 25, "speed_km_per_s": 3.7, "lifetime_ps": 97, "percent_of_heat": 1.8}, {"branch": 2, "at": "q = (1/21, 0, 0)", "equivalent_wavevectors": 6, "frequency_cm-1": 19, "speed_km_per_s": 4.0, "lifetime_ps": 47, "percent_of_heat": 1.1}, {"branch": 3, "at": "q = (0, 0, 1/3)", "equivalent_wavevectors": 2, "frequency_cm-1": 30, "speed_km_per_s": 5.7, "lifetime_ps": 56, "percent_of_heat": 1.1}, {"branch": 3, "at": "q = (2/21, 1/21, 0)", "equivalent_wavevectors": 12, "frequency_cm-1": 81, "speed_km_per_s": 5.7, "lifetime_ps": 15, "percent_of_heat": 0.9}, {"branch": 3, "at": "q = (0, 1/21, 1/3)", "equivalent_wavevectors": 6, "frequency_cm-1": 40, "speed_km_per_s": 5.4, "lifetime_ps": 19, "percent_of_heat": 0.7}, {"branch": 1, "at": "q = (1/21, 0, 1/3)", "equivalent_wavevectors": 6, "frequency_cm-1": 21, "speed_km_per_s": 2.9, "lifetime_ps": 63, "percent_of_heat": 0.7}], "heat_capacity_weighted_anharmonic_linewidth_percent_of_frequency": 1.1, "cubic_forces_at_classical_thermal_displacements_percent_of_harmonic": 17, "four_phonon_percent_of_heat_carrying_phonons_scattering": 9, "tunnelling_percent_of_conductivity": 1}, "ground_state": {"method": "r²SCAN", "program": "dft", "energy_above_hull_meV_per_atom": 0, "magnetic_order": "ferromagnetic", "kind_of_order_is_decided_in_this_method": false}, "notes_on_the_results": {"notes": ["The conductivity would be 11% higher without four-phonon scattering, and 6% lower in the relaxation-time approximation.", "Our own correction for the longest sound waves, which phono3py's mesh samples poorly, gives 5% of the conductivity.", "By the fitted force constants, the lowest optical mode at Γ is 119 cm⁻¹, moving the atoms mostly perpendicular to c, with 74% of its kinetic energy on K and 18% on Cr; and the lowest mode of the waves that double the cell, at q = (0, 0, 3/2), is 62 cm⁻¹, moving the atoms mostly perpendicular to c, with 50% of its kinetic energy on Cr and 50% on S. A mode can be low because its atoms are heavy, so these shares needn't show which atom is held most loosely.", "A separate calculation of its harmonic spectrum, by frozen waves, found no imaginary mode at its own wavevectors.", "The remaining notes are on the crystal's structure and ground state.", "The magnetic order is undecided, since the lowest states are too close to rank with confidence.", "The gap depends on the order: in r²SCAN and on the same k-points, another state, with opposed spins and no net moment, has a gap that is 0.19 eV wider.", "Without a U, the gap in r²SCAN of a compound with moments on an open d shell can be several times too narrow."]}, "run_times": {"this_property": ["Drawing of randomly displaced supercells: 1 s on 4 vCPUs (AMD EPYC).", "r²SCAN single point, 84 runs (spin-polarised): from 6 s (20 atoms, 18 k-points) to 30 s (32 atoms, 3×3×3 k-mesh) on 16 vCPUs (AMD EPYC), summing to 18 min.", "r²SCAN single point, 28 runs (spin-polarised): from 13 s (16 atoms, 20 k-points) to 40 s (28 atoms, 2×2×2 k-mesh) on 4 vCPUs, summing to 11 min.", "PBEsol+U single point, 2 runs (4 atoms, spin-polarised): 5 s (128 k-points) and 6 s (500 k-points) on 4 vCPUs.", "PBEsol+U relaxation (4 atoms, 128 k-points, spin-polarised, 5 steps): 9 s on 4 vCPUs (Intel Xeon).", "PBEsol+U single point with band energies, 3 runs (4 atoms, 500 k-points, spin-polarised): from 6 s (bands at 43 k-points) to 10 s (bands at 95 k-points) on 4 vCPUs (AMD EPYC), summing to 23 s.", "PBEsol+U DFPT permittivity and Born charges with their ground state (4 atoms, 242 k-points, further k-points of its own for the field's response, spin-polarised): 24 s on 4 vCPUs (Intel Xeon).", "phono3py and FourPhonon, phonon Boltzmann transport with three-phonon scattering and randomly sampled four-phonon processes, after a fit of force constants to given forces (4 atoms, 3,969 three-phonon q-points): 5.3 min on 16 vCPUs (AMD EPYC).", "Together these used 7.0 vCPU-hours."]}}